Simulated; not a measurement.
{"formula": "CoNiGe4", "space_group": "R-3m", "property": "relaxed structure and formation energy", "method": {"name": "r²SCAN", "program": "dft", "known_error": "On alloys and other crystals with few anions or none in our tests, it missed measured formation enthalpies by 0.05 eV per atom and volumes by 1.5% on average. Its competing phases and elements may have used any of our builds. Put on one zero, their energies agreed within 0.13 meV per atom in nine of ten, but about one magnetic run in fifty ended in another state."}, "notes": ["A learned potential took the relaxation's first steps, and DFT finished it. No distortion of lower symmetry was looked for, except any that an order of spins or orbitals brings, so the crystal may be unstable against one.", "The hull is built from a list of measured and predicted phases of these elements, in the same method. Most of those were relaxed by a learned potential and then loosely by DFT, which in a few left the potential's cell as it was.", "In our tests the cohesive energies of 22 transition metals missed by 0.4 eV per atom on average, and a compound carries its elements' errors in proportion.", "The states at the Fermi level are averaged over about 0.1 eV.", "A label such as Ge1 counts that element's sites, in the structure's order.", "The formation energy is relative to ferromagnetic fcc Co (lower in r²SCAN than its usual form), ferromagnetic fcc Ni and diamond Ge.", "Our list of phases has no other structure of this formula, so none was compared.", "r²SCAN puts the magnetic metals Cr, Fe and Co too low in energy beside many of their compounds, so one that has been made can seem unstable, most of all where that element is among its competing phases. In our tests, the formation energies of CoSb, Co₂P, Zr₂Co, HfCo₂, FeGe, FeSi and Cr₃Si lay about 0.1 to 0.2 eV per atom above measured ones, but those of Pt's alloys with Cr or Fe (CrPt₃, FePt, FePt₃ and Fe₃Pt) lay about as far below."], "values": {"formation_energy_eV_per_atom": -0.076, "energy_above_hull_meV_per_atom": 47, "cohesive_energy_eV_per_atom": 4.23, "band_gap_eV": 0.0, "states_at_fermi_level_per_eV_per_atom": 0.26, "unenhanced_sommerfeld_coefficient_mJ_per_K2_per_mol_of_atoms": 0.61, "density_g_per_cm3": 7.6, "volume_Å3_per_atom": 14.87, "magnetic_order": "none", "dimensions_of_bonding": 3, "is_polar": false, "nearest_neighbours_Å": {"Co–Ge": 2.41, "Ni–Ge": 2.45}, "neighbours": {"Co": "8 Ge (2 at 2.41 and 6 at 2.43 Å) [cube]", "Ni": "8 Ge (6 at 2.45 and 2 at 2.47 Å) [cube]", "Ge1": "1 Co at 2.41 Å, 3 Ni at 2.45 Å and 6 Ge (3 at 2.82 and 3 at 2.85 Å)", "Ge2": "3 Co at 2.43 Å, 1 Ni at 2.47 Å and 6 Ge (3 at 2.77 and 3 at 2.82 Å)"}, "shortest_distances_of_other_pairs_Å": {"Co–Ni": 3.98, "Co–Co": 3.98, "Ni–Ni": 3.98}, "lowest_mixture_of_other_formulas": [{"formula": "CoNi3Ge4", "space_group": "Pm", "share_of_atoms": 0.444, "formation_energy_eV_per_atom": -0.224, "structure_is_by_analogy": true}, {"formula": "Ge", "share_of_atoms": 0.333}, {"formula": "CoGe", "space_group": "Pnma", "share_of_atoms": 0.222, "formation_energy_eV_per_atom": -0.104, "structure_is_by_analogy": true}], "energy_above_that_mixture_meV_per_atom": 47}, "structure": {"cell": {"a": 3.984, "c": 19.47}, "sites": [["Co", "3a", 0, 0, 0], ["Ni", "3b", 0, 0, 0.5], ["Ge", "6c", 0, 0, 0.1236], ["Ge", "6c", 0, 0, 0.3732]], "relaxed_in": "r²SCAN", "before_relaxation": {"source": "a guess, made by putting other elements into another crystal's structure, and relaxing or resizing it with learned potentials", "space_group": "R-3m", "cell": {"a": 3.978, "c": 19.504}, "sites": [["Co", "3a", 0, 0, 0], ["Ni", "3b", 0, 0, 0.5], ["Ge", "6c", 0, 0, 0.1235], ["Ge", "6c", 0, 0, 0.3734]]}}, "notes_on_the_results": {"notes": ["The relaxed crystal is itself among the listed phases, one built by analogy with a form of CoNiSi₄.", "No lower state came from starting with parallel or opposed spins."]}, "run_times": {"relaxation_and_ground_state": ["The learned potential PET-OMat, first guess at the structure, which DFT may not use (6 atoms): 8 s on 4 vCPUs (AMD EPYC).", "r²SCAN single point, 7 runs: from 6 s (6 atoms, 392 k-points, spin-polarised, light settings) to 23 s (6 atoms, 1,323 k-points) on 4 vCPUs, summing to 79 s.", "r²SCAN single point, 2 runs (12 atoms, 196 k-points, spin-polarised, light settings): 7 to 8 s each on 16 vCPUs (AMD EPYC).", "r²SCAN relaxation (6 atoms, 500 k-points, 5 steps): 20 s on 4 vCPUs (Intel Xeon).", "r²SCAN relaxation (6 atoms, 1,323 k-points, 4 steps): 6 s on 16 vCPUs (AMD EPYC).", "r²SCAN single point with band energies (6 atoms, 500 k-points, bands at 266 k-points): 8 s on 4 vCPUs (AMD EPYC).", "Together these used 13 vCPU-minutes."]}}